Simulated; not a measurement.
{"formula": "Zn3TeSe2", "space_group": "Cc", "property": "Seebeck coefficient against doping and temperature", "of": {"carriers": "holes"}, "method": {"name": "Boltzmann equation at a constant relaxation time, on HSE06's bands with spin–orbit coupling, as our own script fitted them to its levels and r²SCAN's", "program": "The DFT code and BoltzTraP2 26.3.1"}, "notes": ["BoltzTraP2 interpolated the bands from 211 k-points that symmetry leaves distinct, and misses further points near the edges by about 1 meV.", "Each mass is that of one parabolic band with as many holes and the same conductivity or Seebeck coefficient.", "The values without an axis are for grains of all orientations side by side. In so low a symmetry the axes are the conductivity's principal ones, which are found anew at each doping and temperature.", "While one sign of carrier conducts, the coefficient depends on how the relaxation time changes with energy, and not on its length. The second set of values has scattering in proportion to the density of states, which in doped crystals missed measurements by more, nearly always falling short, and sometimes had the wrong sign.", "The highest power factor is sought among the dopings of 10¹⁷ to 10²¹ per cm³ that give the coefficient the carriers' own sign, and leave the Fermi level within 0.5 eV of the gap.", "Doping only moves the Fermi level in the static crystal's bands, which is crude at 10²¹ per cm³. Phonon drag and polarons are left out, and whether the crystal can be so doped or so heated isn't calculated.", "The remaining notes are on the crystal's structure and ground state.", "The gap in r²SCAN+rVV10 is typically 20 to 30% too narrow, by our tests.", "With spin–orbit coupling a gap in r²SCAN+rVV10 is usually too narrow, so it needn't be nearer the real one than the gap without."], "caution": "Some of these results are doubtful; see the notes after them.", "values": {"net_doping_per_cm3": [1e+18, 1e+19, 1e+20, 1e+21], "seebeck_coefficient_microvolt_per_K": {"300 K": [448, 262, 121, 40], "600 K": [576, 381, 201, 75], "900 K": [644, 447, 258, 104]}, "seebeck_coefficient_with_scattering_by_density_of_states_microvolt_per_K": {"300 K": [343, 164, 64, 11], "600 K": [476, 284, 124, 26], "900 K": [551, 354, 174, 44]}, "seebeck_coefficient_by_axis_microvolt_per_K": {"best conducting": {"300 K": [425, 240, 110, 40], "600 K": [559, 365, 192, 74], "900 K": [634, 437, 250, 102]}, "second": {"300 K": [468, 283, 130, 43], "600 K": [592, 396, 212, 81], "900 K": [657, 460, 268, 111]}, "third": {"300 K": [480, 290, 128, 36], "600 K": [589, 392, 205, 69], "900 K": [647, 450, 257, 97]}}, "conductivity_over_relaxation_time_1e18_per_ohm_m_s": {"300 K": [0.049, 0.47, 4.2, 33], "600 K": [0.042, 0.41, 3.9, 32], "900 K": [0.038, 0.38, 3.6, 30]}, "conductivity_over_relaxation_time_by_axis_1e18_per_ohm_m_s": {"best conducting": {"300 K": [0.081, 0.74, 5.5, 41], "600 K": [0.058, 0.57, 5.1, 39], "900 K": [0.049, 0.49, 4.6, 37]}, "second": {"300 K": [0.035, 0.34, 3.5, 31], "600 K": [0.034, 0.34, 3.4, 31], "900 K": [0.033, 0.33, 3.3, 30]}, "third": {"300 K": [0.033, 0.33, 3.5, 28], "600 K": [0.033, 0.33, 3.3, 27], "900 K": [0.031, 0.31, 3.1, 25]}}, "fermi_level_below_the_valence_band_top_eV": {"300 K": [-0.06, 0.0, 0.1, 0.32], "600 K": [-0.2, -0.08, 0.06, 0.31], "900 K": [-0.36, -0.18, 0.01, 0.29]}, "conductivity_mass_in_electron_masses": {"300 K": [0.57, 0.6, 0.68, 0.84], "600 K": [0.67, 0.68, 0.71, 0.87], "900 K": [0.75, 0.75, 0.77, 0.93]}, "seebeck_mass_in_electron_masses": {"300 K": [0.7, 0.75, 0.98, 1.3], "600 K": [0.95, 0.96, 1.0, 1.3], "900 K": [1.1, 1.1, 1.1, 1.2]}, "highest_power_factor_over_relaxation_time_1e10_W_per_m_K2_s": {"300 K": 6.2, "600 K": 19, "900 K": 35}, "doping_at_that_power_factor_per_cm3": {"300 K": 1e+20, "600 K": 4e+20, "900 K": 6e+20}, "seebeck_coefficient_at_that_power_factor_microvolt_per_K": {"300 K": 103, "600 K": 112, "900 K": 137}, "gap_of_these_bands_eV": 2.09}, "structure": {"cell": {"a": 7.088, "b": 12.278, "c": 7.086, "beta": 109.43}, "sites": [["Zn", "4a", 0, 0.0824, 0], ["Zn", "4a", 0.0215, 0.2409, 0.5016], ["Zn", "4a", 0.0264, 0.4066, 0.0202], ["Te", "4a", 0.3911, 0.0853, 0.1315], ["Se", "4a", 0.39, 0.2541, 0.6326], ["Se", "4a", 0.3912, 0.4172, 0.1319]], "relaxed_in": "r²SCAN+rVV10", "starting_structure": "a calculated one from the Alexandria database"}, "ground_state": {"method": "r²SCAN+rVV10", "program": "dft", "energy_above_hull_meV_per_atom": 14, "magnetic_order": "none"}, "notes_on_the_results": {"notes": ["The bands are r²SCAN's, corrected by a fit to HSE06's own levels at 38 k-points. Near the edges the fit misses a point that is left out of it by about 1 meV, on average.", "The bands have a gap of 2.09 eV, against a gap of 1.61 eV in r²SCAN with spin–orbit coupling.", "Within 0.3 eV of their top, the valence bands have maxima at Γ (one valley) and at Γ (one valley, 0.06 eV lower)."], "on_the_method": {"known_error": "In our only tests with gaps over 1 eV in r²SCAN, on three oxides and TiCoSb, whose gaps reach 2.2 eV, it fell short of all 14 measured coefficients, typically by a third."}}, "run_times": {"this_property": ["r²SCAN single point (12 atoms, 36 k-points): 19 s on 4 vCPUs (Intel Xeon Platinum 8259CL).", "r²SCAN single point (12 atoms, 135 k-points): 13 s on 16 vCPUs (Intel Xeon).", "r²SCAN single point with band energies (12 atoms, 36 k-points, bands at 64 k-points): 9 s on 16 vCPUs (AMD EPYC).", "r²SCAN single point with band energies (12 atoms, 36 k-points, bands at 5 k-points): 10 s on 4 vCPUs (AMD EPYC).", "r²SCAN+SOC single point with band energies, 6 runs (12 atoms, 36 k-points): from 28 s (bands at 8 k-points) to 68 s (bands at 64 k-points) on 16 vCPUs (AMD EPYC), summing to 5.1 min.", "Gaussian-process model of a hybrid's correction to the bands, 3 runs: 1 s each on 4 vCPUs (Intel Xeon), summing to 3 s.", "HSE06+SOC single point with band energies, 3 runs (12 atoms, 18 k-points, light settings): from 2.6 min (bands at 9 k-points) to 3.7 min (bands at 12 k-points) on 32 vCPUs (AMD EPYC), summing to 9.2 min.", "BoltzTraP2, band interpolation and Boltzmann transport (12 atoms, 12 bands, 211 irreducible k-points): 16 s on 4 vCPUs (Intel Xeon).", "BoltzTraP2, band interpolation and search for valleys (12 atoms, 12 bands, 211 irreducible k-points): 10 s on 4 vCPUs (Intel Xeon).", "Together these used 6.4 vCPU-hours."]}}